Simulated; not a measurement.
{"formula": "Sr2GaGeN", "space_group": "P2_1/m", "property": "point defect", "of": {"defect": "Gd on Sr's site", "site": ["Sr", "2e", 0.2016, 0.25, 0.9661]}, "method": {"name": "HSE06 supercell at one k-point, with the atoms held where r²SCAN left them after a search in PBEsol, and corrected for its size, with the 4f electrons of Gd held in the core, as many as Gd³⁺ has", "program": "VASP 6.6.1, with our DFT code for the band gap and the permittivities, and pydefect 0.10.1 for the correction", "known_error": "This sort of defect wasn't checked systematically, but donors' levels deeper than 0.1 eV were 0.3 eV from measured ones on average, and anion vacancies' 0.5 eV; any level at which the 4f shell of Gd gains or loses an electron is missing, and so is any charge that needs one."}, "notes": ["Charges from +1 to −1 were calculated, in a supercell of 50 atoms whose images lie 10.1 Å apart. There, at one mean-value k-point, away from Γ, VASP relaxed eleven defect structures with PBEsol, and then, with r²SCAN, the best at each charge that the defect held. A relaxation stops, often at its first step in the second functional, once it is predicted to gain under 4 meV more in the first or 8 meV in the second, and that gain is counted. One that runs out of steps may have up to 50 meV left. The size correction (after Kumagai and Oba) uses a static permittivity of 15 to 29 by axis. Of two sites it is on the one that is lowest at a charge of +1, by 0.52 eV in PBEsol. Its other charges were started only there, and on another site its levels may differ.", "Only the nearest neighbours are listed, so longer bonds may be left out.", "A shallow level's depth isn't the hybrid's own, since the model takes its mass and permittivity from the study in r²SCAN."], "caution": "Some of these results are doubtful; see the notes after them.", "structure": {"cell": {"a": 6.915, "b": 4.065, "c": 8.772, "beta": 108.63}, "sites": [["Sr", "2e", 0.1871, 0.25, 0.3776], ["Sr", "2e", 0.2016, 0.25, 0.9661], ["Ga", "2e", 0.5351, 0.25, 0.7533], ["Ge", "2e", 0.6747, 0.25, 0.2987], ["N", "2e", 0.8224, 0.25, 0.8293]], "relaxed_in": "r²SCAN", "starting_structure": "a calculated one from the Materials Project"}, "values": {"host_band_gap_eV": 0.5, "stable_charges": [1, 0], "transition_levels": [{"charges": "+1/0", "above_valence_band_eV": 0.47, "below_conduction_band_eV": 0.02, "kind": "shallow donor"}]}, "ground_state": {"method": "r²SCAN", "program": "our DFT code", "energy_above_hull_meV_per_atom": 0, "magnetic_order": "none"}, "notes_on_the_results": {"notes": ["VASP then ran HSE06 on two of the defect's structures and on the perfect cell, with the atoms held. Those are the states that were stable in r²SCAN or might become so, and the hybrid hasn't tested any other charge. The valence-band top is the perfect cell's highest level, moved by r²SCAN's step from its k-point to the true top, and the gap of 0.5 eV is HSE06's by our DFT code.", "As the Fermi level rises through the gap, the defect's charge goes from +1 to 0. (+1/0) is shallow: no deeper state of its electron was found, and a hydrogen-like model with a calculated band mass of 0.74 free-electron masses binds it by roughly 0.024 eV. No negative state was found to be stable in the gap.", "Counting from the valence-band top, the study from r²SCAN's energies, in the same gap, has (+1/0) shallow, about 0.024 eV from the conduction-band bottom by a hydrogen-like model.", "At a charge of +1, it has 3 N at 2.27 to 2.39 Å and 2 Ge at 3.45 Å, where Sr had 3 N at 2.51 to 2.75 Å and 2 Ge at 3.39 Å.", "In HSE06 some of the charge is in a band at a charge of 0, so that state is left out.", "The 4f electrons of Gd are held in the core, so any band edge, level or trapping that they would bring is left out. At a charge of −1 the extra electrons spread widely from each of the search's usual starting structures that settled in PBEsol, whose conduction band lies too low. So four distorted starting structures were relaxed again at a k-point where that band lies 0.33 eV higher. None gave a settled structure with those electrons localised in the gap. A DX centre isn't ruled out.", "These further numbers aren't settled. A state at a charge of 0 isn't counted, since some of the charge is in a band. If it is counted, then by HSE06's own states, at +1 and 0, (+1/0) lies 0.03 eV inside the conduction band. The energy of so spread an electron depends on the cell. At its one k-point, the perfect crystal's lowest empty level lies 0.26 eV above the conduction-band bottom, and the electron gains up to 0.11 eV by exchange with itself.", "The remaining notes are on the crystal's structure and ground state.", "In r²SCAN, a gap as narrow as this crystal's is often half the real one, or less."]}, "run_times": {"this_property": ["Our DFT code, r²SCAN single point (10 atoms, 36 k-points): 8 s on 4 vCPUs (AMD EPYC).", "Our DFT code, HSE06 single point with band energies (10 atoms, 72 k-points, bands at 3 k-points): 1.8 min on 16 vCPUs (AMD EPYC).", "Our DFT code, r²SCAN single point with band energies (10 atoms, 96 k-points, bands at 4 k-points): 13 s on 4 vCPUs (AMD EPYC).", "Our DFT code, r²SCAN DFPT Γ-point phonons, permittivity and Born charges with their ground state (10 atoms, 96 k-points, 672-point k-mesh for the density and further k-points of its own for the field's response): 3.1 min on 16 vCPUs (AMD EPYC).", "pydefect, finite-size charge corrections, 11 runs: 2 to 4 s each on 4 vCPUs, summing to 30 s.", "Its runs, timed or not, include those on the perfect crystal, and the semilocal search for the defect's structures."]}}